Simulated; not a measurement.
{"formula": "Cs3PO3F2", "space_group": "Fmm2", "property": "spin–orbit splittings at the band edges", "method": {"name": "r²SCAN with spin–orbit coupling", "program": "dft", "known_error": "In our tests on 11 semiconductors with no atom heavier than tellurium, r²SCAN's split-off energies were typically 5% under the measured ones (in Carrier and Wei, arXiv:cond-mat/0403409), while its gaps are usually too narrow, and its spin splittings have had only one test against measurement (Sakano et al., arXiv:1205.3005)."}, "notes": ["The bands, and so the gap, were made self-consistent with spin–orbit coupling, with no atom moved.", "The remaining notes are on the crystal's structure and ground state.", "The gap in r²SCAN is typically 20 to 30% too narrow, by our tests."], "values": {"r²SCAN_gap_without_the_coupling_eV": 5.32, "r²SCAN_gap_with_the_coupling_eV": 5.32, "valence_top_at": "Γ", "conduction_bottom_at": "Γ", "valence_spin_splitting_meV": 0, "valence_spin_splitting_coefficient_α_eV_Å": "under 0.05", "conduction_spin_splitting_meV": 0, "conduction_spin_splitting_coefficient_α_eV_Å": "under 0.05"}, "structure": {"cell": {"a": 11.478, "b": 12.038, "c": 11.263}, "sites": [["Cs", "4a", 0, 0, 0], ["Cs", "4a", 0, 0, 0.3711], ["Cs", "8b", 0.25, 0.25, 0.4356], ["Cs", "8d", 0.1933, 0, 0.6772], ["P", "8c", 0, 0.2444, 0.1713], ["O", "8c", 0, 0.1707, 0.5725], ["O", "16e", 0.1108, 0.1778, 0.1842], ["F", "8c", 0, 0.1763, 0.7923], ["F", "8d", 0.2417, 0, 0.9285]], "relaxed_in": "r²SCAN", "starting_structure": "a guess, made by putting other elements into another crystal's structure, and relaxing or resizing it with learned potentials"}, "ground_state": {"method": "r²SCAN", "program": "dft", "energy_above_hull_meV_per_atom": 1, "magnetic_order": "none"}, "notes_on_the_results": {"notes": ["Without the coupling, neither edge is a threefold level that lies clear of the other bands, so no split-off energy is given.", "Spins at the valence edge: the band's two branches lie within 1 meV of each other. Near Γ they have no splitting that is linear in k, or one with a coefficient under 0.05 eV Å. The fit gives about 0.008, which is too small to be resolved here.", "Spins at the conduction edge: the band's two branches lie within 1 meV of each other. Near Γ they have no splitting that is linear in k, or one with a coefficient under 0.05 eV Å. The fit gives about 0.007, which is too small to be resolved here."]}, "run_times": {"this_property": ["r²SCAN+SOC single point with band energies (18 atoms, 3×3×3 k-mesh, with a search for the band edges over many further k-points): 1.7 min on 16 vCPUs (Intel Xeon)."]}}